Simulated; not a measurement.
{"formula": "C4H8Cl2O2Sn", "space_group": "P2_1/c", "property": "orbital make-up of the electronic states", "method": {"name": "r²SCAN+rVV10, with Löwdin's projections of the states", "program": "our DFT code", "known_error": "In our tests on 61 crystals, our DFT code and VASP agreed within 0.05 eV on a centre and 1 point on a share nine times in ten, but another choice of orbitals often changes a share by 10 to 60% of itself, and typically moves a centre by 0.1 eV, or by 0.3 for an early metal's d and 0.7 for a metal's p."}, "notes": ["Our DFT code projects the states on free atoms' orbitals, made orthogonal by Löwdin's method, and our own script averages over energy, so counts and shares are approximate.", "A shell's centre is the mean energy of the middle 80% of its filled states, over all its element's atoms, and its marks are the means around their 10% and 90% points. Its count includes its share of the bonds, so a formally empty shell has one too.", "Energies are from the valence-band top, and states are counted down to −12 eV, or −17 for Sn 5s. A shell may have gaps between its marks, so its centre is a mean and needn't be a level. Weight in a distant band can pull a mark far out, and the centre too.", "The shares of the highest filled and the lowest empty state are means over any states that are degenerate with them. Those within 0.3 eV can differ, since a flatter band nearby can outweigh that state.", "The rest of the states lies in shells that aren't named, such as most elements' outer s, or in no orbital, as between the atoms.", "These states are calculated without spin–orbit coupling, which would split Sn 5p.", "The remaining notes are on the crystal's structure and ground state.", "The gap in r²SCAN+rVV10 is typically 20 to 30% too narrow, by our tests."], "caution": "Some of these results are doubtful; see the notes after them.", "values": {"filled_shells": {"Sn 5s": {"electrons_per_atom": 1.1, "centre_eV": -5.96, "lower_mark_eV": -12.2, "upper_mark_eV": -2.7}, "Sn 5p": {"electrons_per_atom": 1.4, "centre_eV": -3.45, "lower_mark_eV": -10.7, "upper_mark_eV": -0.6}, "H 1s": {"electrons_per_atom": 0.8, "centre_eV": -5.6, "lower_mark_eV": -11.4, "upper_mark_eV": -2.4}, "C 2p": {"electrons_per_atom": 3.0, "centre_eV": -3.8, "lower_mark_eV": -6.8, "upper_mark_eV": -0.8}, "O 2p": {"electrons_per_atom": 4.7, "centre_eV": -2.99, "lower_mark_eV": -7.1, "upper_mark_eV": -0.4}, "Cl 3p": {"electrons_per_atom": 5.3, "centre_eV": -1.36, "lower_mark_eV": -4.4, "upper_mark_eV": -0.4}}, "shares_within_0.3_eV_of_the_valence_band_top_percent": {"O 2p": 36, "Cl 3p": 35, "C 2p": 21, "H 1s": 2, "Sn 5p": 2, "Sn 5s": 1, "the rest": 3}, "shares_within_0.3_eV_of_the_conduction_band_bottom_percent": {"C 2p": 39, "O 2p": 19, "Sn 5s": 11, "H 1s": 9, "Cl 3p": 4, "Sn 5p": 3, "the rest": 14}, "shares_of_the_highest_filled_state_percent": {"O 2p": 36, "Cl 3p": 34, "C 2p": 22, "Sn 5s": 2, "H 1s": 2, "Sn 5p": 1, "the rest": 4}, "shares_of_the_lowest_empty_state_percent": {"Sn 5s": 23, "C 2p": 19, "H 1s": 17, "O 2p": 6, "Cl 3p": 5, "Sn 5p": 2, "the rest": 28}}, "structure": {"cell": {"a": 6.723, "b": 9.917, "c": 12.293, "beta": 99.27}, "sites": [["Sn", "4e", 0.0716, 0.164, 0.2683], ["H", "4e", 0.0282, -0.0025, 0.0976], ["H", "4e", 0.0482, 0.6298, 0.0383], ["H", "4e", 0.1182, 0.1551, 0.0557], ["H", "4e", 0.2128, 0.7491, 0.117], ["H", "4e", 0.2426, 0.5731, 0.1456], ["H", "4e", 0.2886, 0.0409, 0.1354], ["H", "4e", 0.4682, 0.6594, 0.9977], ["H", "4e", 0.4545, 0.1742, 0.6331], ["C", "4e", 0.1349, 0.079, 0.1203], ["C", "4e", 0.1347, 0.6532, 0.1189], ["C", "4e", 0.2493, 0.599, 0.8599], ["C", "4e", 0.4199, 0.6884, 0.912], ["O", "4e", 0.0833, 0.6426, 0.8113], ["O", "4e", 0.2902, 0.0256, 0.3689], ["Cl", "4e", 0.3273, 0.1731, 0.8302], ["Cl", "4e", 0.3568, 0.6378, 0.407]], "relaxed_in": "r²SCAN+rVV10", "starting_structure": "a measured one from the Crystallography Open Database"}, "ground_state": {"method": "r²SCAN+rVV10", "program": "our DFT code", "energy_above_hull_meV_per_atom": 179, "magnetic_order": "none"}, "notes_on_the_results": {"notes": ["What a shell has below the lowest energy that is counted, as in the 2s bands of N, O and F, is left out, so its count can be short. That limit may run through a band here, so the marks and centres of Sn 5p and H 1s may depend on it.", "The remaining notes are on the crystal's structure and ground state.", "Its volume ends 7% smaller than in the measured structure from which it began. The calculation leaves out thermal and zero-point expansion."]}, "run_times": {"this_property": ["Our DFT code, r²SCAN+rVV10 single point with density of states (68 atoms, 36 k-points, 270-point k-mesh for the density of states): 2.8 min on 16 vCPUs (AMD EPYC)."]}}